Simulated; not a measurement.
{"formula": "Cu2TiS3", "space_group": "P2_1/m", "property": "refractive index and optical absorption", "method": {"name": "r²SCAN+rVV10 by independent particles, moved to HSE06's gap, without excitons, local fields, phonons or spin–orbit coupling", "program": "dft", "known_error": "In our tests on 54 crystals with direct gaps over 1.2 eV, it missed the refractive index measured below the gap by 3% on average, while Abbe numbers were about a quarter too high, and absorption near the edge was often only half the measured."}, "notes": ["The onsets share the error of HSE06's gap. In our tests on nine compounds of Cu with an early transition metal, HSE06 was usually too wide, by 0.3 eV on average, and in two such oxides of Ag it was within 0.25.", "Coordinates of k are in the reciprocal axes of the conventional cell.", "The remaining notes are on the crystal's structure and ground state.", "r²SCAN+rVV10 puts Cu's and Ag's filled d levels too high, so such a compound's gap is typically 0.6 to 1.1 eV too narrow, and can close."], "caution": "Some of these results are doubtful; see the notes after them.", "structure": {"cell": {"a": 6.623, "b": 3.481, "c": 9.39, "beta": 98.12}, "sites": [["Cu", "2e", 0.0766, 0.25, 0.4182], ["Cu", "2e", 0.6078, 0.25, 0.0771], ["Ti", "2e", 0.2399, 0.25, 0.7075], ["S", "2e", 0.5592, 0.25, 0.8272], ["S", "2e", 0.722, 0.25, 0.4802], ["S", "2e", 0.941, 0.25, 0.1789]], "relaxed_in": "r²SCAN+rVV10", "starting_structure": "a calculated one from the Alexandria database"}, "values": {"refractive_index_at_long_wavelengths": 3.13, "electronic_permittivity": 9.82, "refractive_index_at_589_nm": 3.49, "refractive_index_at_589_nm_by_polarisation": {"along b": 3.0, "at 35° from a": 3.06, "at 43° from c": 4.27}, "birefringence_at_long_wavelengths": 0.748, "birefringence_at_589_nm": 1.27, "abbe_number": null, "onset_of_direct_absorption_at_1_per_μm_eV": 1.27, "onset_above_band_gap_eV": 0.05, "onset_of_direct_absorption_at_10_per_μm_eV": 1.79, "direct_absorption_at_589_nm_per_μm": 12, "efficiency_of_an_ideal_solar_cell_0.5_μm_thick_by_direct_absorption_percent": 30.5}, "ground_state": {"method": "r²SCAN+rVV10", "program": "dft", "energy_above_hull_meV_per_atom": 80, "magnetic_order": "none"}, "notes_on_the_results": {"notes": ["Every transition is moved up by 0.76 eV, which makes the least direct gap 1.27 eV, as in HSE06. The band gap in HSE06 is 1.22 eV, and without phonons nothing is absorbed between the two.", "The transition across r²SCAN+rVV10's least direct gap, at a point near k = (0.19, 0, −0.38), is weak: its Kane energy 2|p|²/m is 0.07 eV, as a mean over polarisations. The first transition at that point whose mean Kane energy is 1 eV or more lies 2.90 eV higher.", "Some polarisation reaches 1 per μm at 1.27 eV, and at 1.84 eV all of them do, a spread of 0.57 eV. The first polarisation lies along b and the last at 25° from a, 90° apart.", "Up to 8 eV, the mean ε₂, smoothed by 0.1 eV, has peaks of 12 at 3.0 eV, 11 at 3.6 eV and 6.4 at 6.5 eV.", "Light of 589 nm lies above the direct gap, so the index there is the real part of a complex one, which we haven't tested and which can change fast with the wavelength. The mean index rises by 0.5077 from 656 to 486 nm, for an Abbe number of 4.9, which doesn't count, since the crystal absorbs at or near those wavelengths.", "Sunlight (AM1.5G) offers 39.0 mA/cm² above the band gap of 1.22 eV, of which a film 500 nm thick on a mirror, with no reflection at its front, absorbs 35.8 by direct transitions. With only the radiative loss of a perfect absorber with that gap, a film's efficiency would be 30.5%. That is as uncertain as the absorption near the edge.", "The shift exceeds the gap that it corrects, so the strength of the absorption near the edge is uncertain. Local fields would lower the index and the absorption most for light polarised perpendicular to its layers. In our tests on four layered semiconductors, that index less the one within the layers was 0.2 to 0.6 too high, so a large birefringence may be half the real one, and a small one many times too small or of the wrong sign.", "The remaining notes are on the crystal's structure and ground state.", "Another structure of this formula, one built by analogy with a form of Cu₂TiTe₃, in space group C2/m, lies 65 meV per atom below the crystal."]}, "run_times": {"this_property": ["HSE06 single point with band energies (12 atoms, 72 k-points, bands at 4 k-points): 32 s on 16 vCPUs (AMD EPYC).", "r²SCAN+rVV10 single point with independent-particle optics (12 atoms, 150 k-points, 121 bands, k·p interpolation between the k-points): 29 s on 16 vCPUs (AMD EPYC).", "r²SCAN+rVV10 single point with independent-particle optics (12 atoms, 150 k-points, 1 k-point for the optics, 27 empty bands): 13 s on 16 vCPUs (AMD EPYC).", "Together these used 20 vCPU-minutes."]}}